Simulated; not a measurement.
{"formula": "VAl3", "space_group": "I4/mmm", "property": "relaxed structure and ground state", "method": {"name": "PBE0", "program": "dft", "in_general": "The crystal is relaxed with density functional theory in a plane-wave PAW code, using PBE0, a hybrid functional with a quarter of exact exchange, with spin. DFT starts from a learned potential's guess (PET-MAD or PET-OMat) where that lies near the starting structure, and from the starting structure too where the guess goes far. A few collinear magnetic orders are tried wherever a moment survives, and the relaxation keeps the starting symmetry unless such an order lowers it. All this is at 0 K, for perfectly ordered crystals, without zero-point energy, spin–orbit coupling, a Hubbard U or long-range dispersion forces. Here r²SCAN relaxes each crystal first and searches its magnetic orders. PBE0 then relaxes it again on a coarser k-mesh, and its energy is corrected to the usual mesh by the change that r²SCAN shows between the two. In HSE06, where we tested it, that leaves an error of about 2 meV per atom in an insulator, and up to 20 in a metal. Where both functionals give a crystal no moments and a gap of over 0.15 eV, and r²SCAN shows that the coarser mesh displaces its structure, that is corrected in the same way."}, "notes": ["PBE0 began from r²SCAN's result, and ran on a coarser k-mesh. Its energy is corrected to the usual mesh by the change that r²SCAN shows between the two, which in a metal leaves it uncertain by 5 to 20 meV per atom."], "structure": {"cell": {"a": 3.729, "c": 8.244}, "sites": [["V", "2a", 0, 0, 0], ["Al", "2b", 0, 0, 0.5], ["Al", "4d", 0, 0.5, 0.25]], "relaxed_in": "PBE0", "starting_structure": "a calculated one from the Materials Project", "before_relaxation": {"space_group": "I4/mmm", "cell": {"a": 3.741, "c": 8.238}, "sites": [["V", "2a", 0, 0, 0], ["Al", "2b", 0, 0, 0.5], ["Al", "4d", 0, 0.5, 0.25]]}}, "values": {"volume_Å3_per_atom": 14.33, "density_g_per_cm3": 3.82, "band_gap_eV": 0.0, "magnetic_order": "none"}, "notes_on_the_results": {"notes": ["Relaxed VAl₃: space group I4/mmm, 4 atoms in the primitive cell, 14.33 Å³ per atom, 3.82 g/cm³", "Neighbours: V has 12 Al (4 at 2.64 and 8 at 2.78 Å) [cuboctahedron]. Al1 has 4 V at 2.64 Å and 8 Al at 2.78 Å [cuboctahedron]. Al2 has 8 Al (4 at 2.64 and 4 at 2.78 Å) and 4 V at 2.78 Å [cuboctahedron]. The shortest V–V distance is 3.73 Å.", "Formation energy: −0.410 eV per atom, from bcc V (space group Im-3m) and fcc Al (space group Fm-3m).", "Magnetism: no moments. No lower state with moments came from a search in r²SCAN, or from a start with high spins in PBE0.", "r²SCAN had relaxed the crystal to 14.44 Å³ per atom.", "Band gap (PBE0): none, so it is a metal."]}, "run_times": {"this_calculation": ["r²SCAN single point, 10 runs: from 3 s (4 atoms, 600 k-points, light settings) to 9 s (8 atoms, 300 k-points, spin-polarised, light settings) on 4 vCPUs, summing to 56 s.", "r²SCAN relaxation (4 atoms, 600 k-points, 5 steps): 4 s on 4 vCPUs (Intel Xeon 6975P-C).", "r²SCAN relaxation (4 atoms, 3,888 k-points, 5 steps): 7 s on 16 vCPUs (Intel Xeon 6975P-C).", "PBE0 single point, 3 runs (4 atoms, 432 k-points): from 37 s to 2.4 min (spin-polarised) on 16 vCPUs (Intel Xeon), summing to 4.7 min.", "PBE0 relaxation (4 atoms, 432 k-points, 4 steps): 1.8 min on 16 vCPUs (Intel Xeon).", "Together these used 1.8 vCPU-hours."]}}